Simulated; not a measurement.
{"step": "Ru(CH2CHCH2)2(cod)* → Ru(cyclo[CCH2CH2CHCHCH2CH2CH])(CH2CHCH2)2* + H*", "covered_by": "H*, 16 in the cell, or 10.1 a nm²", "abbreviations": {"cod": "1,5-cyclooctadiene, C8H12"}, "face": "Ru(0001)", "about": "Part of a network of reactions for the thermal atomic layer deposition of Ru on itself. The slab was cut from the crystal at rev-vdW-DF2's lattice (a = 2.711, c = 4.276 Å), and is 6.4 Å thick, with its lowest 50% of atoms held. In rev-vdW-DF2's tests of this slab with Cl, CO and an adatom, a finer k-mesh than the energies' moved an energy of adsorption by up to 0.01 eV (0.5%), a wider cell (where the site was the same) by 0.01 eV (0.6%), and more held layers by 0.07 eV (3.3%), where the percentages are of those energies' mean size.", "method": "Plane-wave PAW DFT in our DFT code. rev-vdW-DF2 made the structures and vibrations, from starts that learned potentials proposed, and r²SCAN+rVV10, optB88-vdW and RPBE are single points on those structures. optB88-vdW is close kin to rev-vdW-DF2, so their agreement shows little. RPBE has no dispersion, so it binds large fragments too weakly, to the slab and to each other. A star marks what is adsorbed. Energies are electronic, with no zero-point energy unless they say so. PET-MAD ran with D3 dispersion. The slab is Ru100, with its lowest 50 atoms held, in a cell of 1.59 nm² by 27.5 Å, with a dipole correction. Its k-mesh is 2×2 shifted for structures and 3×3 shifted for energies, which are extrapolated from a Gaussian smearing of 0.2 eV. Each energy had a search for lower electronic states. rev-vdW-DF2's also tested for a magnet, and the other methods have spin only where it found one. In a bond or a structure the slab's atoms are marked (s) and the layer's (l), and z is from the slab's highest atom under the layer alone. Atoms count as bonded within 1.22 times the sum of their covalent radii plus 0.1 Å, and hollows of different stacking aren't told apart. Wavenumbers are with the slab held still, so by the reduced mass the stretch of a bond to one of its atoms is too low, by up to about half where that atom is much the lighter. The layer is held still too, so the stretch of a heavy atom's bond to one of its light atoms can be several times too low. The layer's copies are spectators, and whatever the equation names is added to them. Every structure has that same count, which stay whole on the slab but are arranged anew, and its energy is taken against the layer alone, as its own search arranged it, which needn't be the lowest way. What is added can squeeze the spectators into the rest of a small cell, which can cost more than on a wide face at this coverage. Only a metal atom that is added, bare or in a complex, may bond to spectators, and not if one of its ligands is their like. Any other bond to one counts as another species, and so as another step. Whether such a layer would form, or last at a process's temperature, isn't tested here. Each reactant and product is at its lowest found, in a cell of its own with the whole layer. But Ru(CH2CHCH2)2(cod)* was sought by landing the free molecule, so a lower form may lie behind a barrier. A path may pass through such a form, and the values still count from the given one.", "the_layer_alone_in_rev-vdW-DF2": {"copies_by_their_bonds": {"H to 3 Ru": 16}}, "search": "The learned potential PET-MAD began 18 scans and 40 guesses with the bonds half made, tried tops in 64 further arrangements of the spectators, and refined the lowest. DFT tried 4 of its lowest paths, and a lower one may exist. Moves between sites, of the spectators too, are taken to be faster than the step.", "known_errors": ["Against 15 barriers of small molecules on Ru, Rh, Ir and NiAl, derived from measurements (three are those of functionals that match molecular beams, one of them RPBE), the mean absolute error was 0.41 eV (46% of the mean size) in rev-vdW-DF2, 0.50 (55%) in r²SCAN+rVV10, 0.35 (39%) in optB88-vdW and 0.16 (18%) in RPBE. On average rev-vdW-DF2 put the 7 from the gas 0.56 eV (77%) too low, the 5 splittings on the surface 0.29 eV (31%) too low and the 3 recombinations 0.28 eV (22%) too high. In rev-vdW-DF2, 29 differences between them of over 0.2 eV (0.87 on average) were 58% off, and 86% had the right sign. So rev-vdW-DF2 missed our pass mark (0.2 eV and 25%, with differences under 50% off and 85% right in sign). RPBE met it. Trends between faces are barely tested. No measured case had a halogen, a precursor or a large ligand, or was on Mo or a silicide.", "In all 26 whole reactions that were checked against tabulated enthalpies (of metal halides, carbonyls and RuO₄), all four methods put the way from the gaseous precursor to the film too far uphill, by a mean 1.6 to 1.9 eV a molecule (47% to 57% of the mean size). Their spread doesn't show this error, and how it's shared among the steps is unknown.", "That check is of clean faces. Among spectators only two values were checked, water's binding among O on Ru and CO's barrier to burning among O on Rh (with 0.44 of a layer, against the measured 0.5), and the mean absolute error was 0.18 eV (20% of the mean size) in rev-vdW-DF2, 0.33 (37%) in r²SCAN+rVV10, 0.18 (21%) in optB88-vdW and 0.27 (30%) in RPBE. These are too few for a pass.", "A lower arrangement may exist. A fragment that is no step's reactant has seldom had such a start.", "Of 161 random states and tops on covered faces, a search twice as long from another seed found one lower by over 0.1 eV for 29 (18%), by 1.12 eV at most, and only a higher one for 25. It found one for 1 of the 2 that had none.", "In 14 random cases with no spin in the narrower cells, VASP's r²SCAN+rVV10 gave the saddles' heights over their two ends within 0.008 eV of this program's on average (1.0% of their mean size), and 0.04 eV at worst."], "outcome": "The top is a saddle that was converged on DFT's forces, with a negative curvature along its mode. DFT relaxations from its two sides gave the structures before and after it. Those could stop at 0.05 eV/Å, so either may be a shelf and no true minimum.", "top_above_the_reactants_eV": {"covered": {"rev-vdW-DF2": 1.19, "r²SCAN+rVV10": 1.17, "optB88-vdW": 1.35, "RPBE": 1.89, "range": "0.72 eV, 51% of their mean size (0.18 eV without RPBE)"}, "clean": {"rev-vdW-DF2": 0.7, "r²SCAN+rVV10": 0.66, "optB88-vdW": 0.84, "RPBE": 1.2}}, "top_above_the_free_molecule_eV": {"covered": {"rev-vdW-DF2": -0.07, "r²SCAN+rVV10": -0.46, "optB88-vdW": 0.02, "RPBE": 2.46, "range": "2.92 eV, 388% of their mean size (0.48 eV without RPBE)", "signs": "differ, but only by RPBE's"}, "clean": {"rev-vdW-DF2": -0.77, "r²SCAN+rVV10": -1.22, "optB88-vdW": -0.61, "RPBE": 1.68}}, "rise_of_the_top_from_the_clean_face_eV": {"rev-vdW-DF2": 0.7, "r²SCAN+rVV10": 0.76, "optB88-vdW": 0.63, "RPBE": 0.77, "range": "0.14 eV, 20% of their mean size (0.13 eV without RPBE)", "signs": "agree"}, "rates": {"about": "By transition-state theory, at kT/h over the highest in free energy of the top and the two sides, with no tunnelling, diffusion or count of equivalent paths. Where two fragments meet, a constant is per site, and is to be multiplied by both coverages. The adsorbate's atoms vibrate harmonically on a rigid slab, with imaginary modes and those under 50 cm⁻¹ raised to that, which understates the entropy of what is loosely bound. They leave out the layer's own vibrations and the entropy of its arrangements. The products apart have no energy here, so no rise to them is counted.", "°C": [200, 300, 400], "forward": {"rev-vdW-DF2_zero_point_change_to_the_top_eV": -0.25, "rev-vdW-DF2_prefactor_over_the_top_at_300_°C_per_s": "1.6e+12", "log10_rate_constant_per_s": {"rev-vdW-DF2": [2.1, 3.9, 5.2], "r²SCAN+rVV10": [2.3, 4.1, 5.4], "optB88-vdW": [0.4, 2.5, 4.0], "RPBE": [-5.4, -2.3, 0.0], "range": [7.7, 6.4, 5.4], "range_without_RPBE": [1.9, 1.6, 1.4]}}, "from_the_gas": {"about": "Of an ideal gas that is trapped at every collision, and then either leaves or takes this step, on 15 sites a nm². It assumes a free way to where the path begins, which may be a ready hole in the layer, so the real chance may be orders of magnitude lower.", "collisions_per_site_and_s_at_10_Pa": [4700.0, 4300.0, 4000.0], "log10_chance_per_collision_if_the_way_in_is_free": {"rev-vdW-DF2": [-1.8, -2.3, -2.5], "r²SCAN+rVV10": [0.0, 0.0, -0.1], "optB88-vdW": [-2.8, -3.0, -3.1], "RPBE": [-28.8, -24.5, -21.4], "range": [28.8, 24.5, 21.3], "range_without_RPBE": [2.8, 3.0, 3.0]}}}, "in_rev-vdW-DF2": {"apart": {"Ru(CH2CHCH2)2(cod)*": "C to 1 Ru (×2)", "H*": "H to 3 Ru"}, "along_the_path": {"before": {"eV_against_the_top_on_the_structures_mesh": -1.1, "parting_C18–H19_Å": 1.11, "bonded": "C to 1 Ru (×3)"}, "top": {"eV_against_the_top_on_the_structures_mesh": 0.0, "parting_C18–H19_Å": 1.65, "bonded": "C to 1 Ru (×3); H to 1 Ru (×2)"}, "after": {"eV_against_the_top_on_the_structures_mesh": -0.28, "parting_C18–H19_Å": 2.42, "bonded": "C to 2 Ru; C to 1 Ru (×2); H to 3 Ru; H to 1 Ru"}}, "at_the_top": {"bonds_to_the_slab_Å": {"C10–Ru(s)": [2.19], "C13–Ru(s)": [2.24], "C18–Ru(s)": [2.3], "H19–Ru(s)": [1.68], "H36–Ru(s)": [1.96]}, "own_bonds_Å": {"Ru1–C2": 2.29, "Ru1–C5": 2.21, "C2–C5": 1.41, "Ru1–C7": 2.24, "C5–C7": 1.41, "Ru1–C10": 2.5, "Ru1–C13": 2.47, "C10–C13": 1.49, "Ru1–C15": 2.14, "C13–C15": 1.46, "Ru1–C18": 2.23, "Ru1–C20": 2.17, "C18–C20": 1.43, "C20–C22": 1.52, "C22–C25": 1.54, "Ru1–C28": 2.14, "C25–C28": 1.53, "Ru1–C30": 2.14, "C28–C30": 1.43, "C30–C32": 1.51, "C18–C35": 1.52, "C32–C35": 1.54}, "bader_charge_e": -0.26, "bader_charges_e": {"Ru1": 0.78, "C2": -0.13, "C5": -0.07, "C7": -0.12, "C10": -0.29, "C13": -0.13, "C15": -0.12, "C18": -0.29, "C20": -0.11, "C22": 0.05, "C25": 0.05, "C28": -0.09, "C30": -0.08, "C32": 0.05, "C35": 0.04}, "work_function_eV": {"the_layer_alone": 5.28, "with_it": 4.21}, "wavenumbers_cm-1": "876i 40 46 63 97 108 130 132 168 184 187 199 217 228 260 269 280 304 317 324 332 359 376 380 399 432 474 486 494 505 519 527 570 665 677 684 721 745 776 790 799 816 818 825 859 867 870 886 907 910 917 922 950 957 978 985 986 1003 1006 1008 1038 1084 1087 1150 1160 1178 1185 1199 1209 1211 1221 1251 1270 1280 1303 1306 1316 1323 1333 1346 1364 1394 1415 1422 1427 1439 1455 1463 1497 1770 2524 2793 2839 2874 2895 2897 2939 2947 2949 2957 2966 2973 2981 3013 3015 3027 3029 3031 3040 3108 3125", "to_the_nearest_spectators_Å": ["H23–H(l) 2.47", "H11–H(l) 2.48", "H11–H(l) 2.56"], "structure_Å": "Ru1 0.00 0.00 3.84; C2 -1.80 -0.89 4.95; H3 -1.37 -1.45 5.77; H4 -2.56 -1.41 4.37; C5 -1.82 0.52 4.97; H6 -2.56 1.04 4.34; C7 -0.77 1.29 5.50; H8 -0.23 0.97 6.40; H9 -0.80 2.37 5.35; C10 -1.44 0.63 1.90; H11 -2.49 0.82 2.17; H12 -1.17 -0.44 2.01; C13 -0.57 1.79 2.24; H14 -1.20 2.63 2.57; C15 0.75 1.77 2.88; H16 1.65 1.51 2.30; H17 0.94 2.67 3.49; C18 1.19 -1.10 2.31; H19 1.20 0.15 1.23; C20 0.24 -1.96 2.94; H21 -0.67 -2.23 2.37; C22 0.62 -3.04 3.94; H23 1.17 -3.86 3.43; H24 -0.32 -3.48 4.31; C25 1.43 -2.47 5.12; H26 1.20 -3.04 6.03; H27 2.51 -2.61 4.95; C28 1.13 -0.99 5.36; H29 0.69 -0.79 6.34; C30 1.91 0.06 4.80; H31 2.03 0.98 5.38; C32 3.05 -0.21 3.84; H33 3.93 -0.61 4.38; H34 3.38 0.75 3.40; C35 2.65 -1.17 2.71; H36 3.35 -0.85 1.87; H37 2.95 -2.21 2.91; Ru(s) -0.62 1.44 0.03; Ru(s) 0.83 -0.97 0.04; Ru(s) 3.50 -0.95 -0.08; H(l) 0.78 -4.08 1.01; H(l) -4.68 0.58 1.03; H(l) -3.29 2.97 1.03"}}, "notes": ["In RPBE the reactant lies above the free molecule at this structure, so barriers and rates from that state mean little there."], "doubts": ["The barrier to getting through the layer from the gas has no estimate here, and may be what limits this step.", "Some of these results are doubtful; see the notes after them."], "notes_on_the_results": {"doubts": ["On PET-MAD 13 of 112 starts of Ru(CH2CHCH2)2(cod)* on the clean face broke up, so it may split as it lands. Its state is only the lowest that stayed whole."]}, "run_times": ["a search for a fragment's layers with the learned potential PET-MAD (138 atoms): 2,236 s on 16 vCPUs (AMD EPYC).", "anneals by molecular dynamics, and relaxations with a learned potential, and not DFT (116 atoms): 110 s on one shared H100.", "relaxations with a learned potential, and not DFT (116 atoms): 1 s on one shared H100.", "rev-vdW-DF2 relaxation of a slab in our DFT code, 5 runs (116 atoms): 65 to 346 s each on 16 vCPUs (AMD EPYC, Intel Xeon).", "rev-vdW-DF2 single point on a slab in our DFT code, with a search for lower electronic states, 4 runs (116 to 153 atoms): 39 to 994 s each on 16 vCPUs (AMD EPYC).", "a search for a fragment's poses with the learned potential PET-MAD (137 atoms): 1,658 s on 16 vCPUs (Intel Xeon).", "a search for a step's saddles with the learned potential PET-MAD, 2 runs (137 to 153 atoms): 2,075 to 3,453 s each on 16 vCPUs (AMD EPYC).", "a search for a fragment's poses among spectators with the learned potential PET-MAD (153 atoms): 697 s on 16 vCPUs (Intel Xeon).", "rev-vdW-DF2 search for a saddle and its ends in our DFT code, with the learned potential PET-MAD choosing the steps (153 atoms): 3,075 s on 16 vCPUs (Intel Xeon).", "r²SCAN+rVV10 single point on a slab in our DFT code, with a search for lower electronic states, 2 runs (116 to 153 atoms): 326 to 371 s each on 16 vCPUs (AMD EPYC).", "optB88-vdW single point on a slab in our DFT code, with a search for lower electronic states, 2 runs (116 to 153 atoms): 128 to 205 s each on 16 vCPUs (AMD EPYC).", "RPBE single point on a slab in our DFT code, with a search for lower electronic states, 2 runs (116 to 153 atoms): 71 to 187 s each on 16 vCPUs (AMD EPYC, Intel Xeon).", "rev-vdW-DF2 force constants of an adsorbate by finite differences in our DFT code, 7 runs (153 atoms): 1,176 to 3,013 s each on 16 vCPUs (AMD EPYC, Intel Xeon)."]}